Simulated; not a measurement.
{"formula": "TiAuIn", "space_group": "F-43m", "property": "spin–orbit splittings at the band edges", "method": {"name": "r²SCAN with spin–orbit coupling", "program": "dft", "known_error": "In our tests on 11 semiconductors with no atom heavier than tellurium, r²SCAN's split-off energies were typically 5% under the measured ones (in Carrier and Wei, arXiv:cond-mat/0403409), while its gaps are usually too narrow, and its spin splittings have had only one test against measurement (Sakano et al., arXiv:1205.3005)."}, "notes": ["The bands, and so the gap, were made self-consistent with spin–orbit coupling, with no atom moved.", "Coordinates of k are in the reciprocal axes of the conventional cell.", "The remaining notes are on the crystal's structure and ground state.", "In an intermetallic compound, boride, carbide or silicide of a transition metal, the gap in r²SCAN can be too wide as well as too narrow."], "caution": "The crystal's structure or ground state is in some doubt; see the notes after the results.", "values": {"r²SCAN_gap_without_the_coupling_eV": 0.54, "r²SCAN_gap_with_the_coupling_eV": 0.46, "valence_top_at": "Γ", "conduction_bottom_at": "near k = (1, 0.03, 0)", "valence_split_off_energy_eV": 0.39, "valence_spin_splitting_meV": 0, "conduction_spin_splitting_meV": 24, "conduction_spin_splitting_coefficient_α_eV_Å": 0.44}, "structure": {"cell": {"a": 6.29}, "sites": [["Ti", "4a", 0, 0, 0], ["Au", "4c", 0.25, 0.25, 0.25], ["In", "4b", 0.5, 0.5, 0.5]], "relaxed_in": "r²SCAN", "starting_structure": "a calculated one from the Alexandria database"}, "ground_state": {"method": "r²SCAN", "program": "dft", "energy_above_hull_meV_per_atom": 4, "magnetic_order": "none"}, "notes_on_the_results": {"notes": ["Without the coupling, the valence edge at Γ is a threefold level. With it, the edge there is fourfold, counting spins, and a twofold level lies 387 meV lower, which is the split-off energy.", "Without the coupling, the conduction edge isn't a threefold level that lies clear of the other bands, so it gets no split-off energy.", "Spins at the valence edge: the band's two branches lie within 1 meV of each other. At Γ the level is fourfold, or nearly, so no one linear coefficient describes it.", "Spins at the conduction edge: the band's two branches lie 24 meV apart. The edge lies 0.028 Å⁻¹ from X, where time reversal makes them meet, and 6.8 meV lower than the band there. Near X they part by 2αk, with a linear coefficient α of 0.44 eV Å across [1 0 0] and next to nothing along it. The spins turn the opposite way to k as k goes round the point, in Dresselhaus's pattern. Their component along any one axis makes up at most 50% of their squared length, with each direction of k weighted by its splitting squared. The points that are equivalent to it, or nearly, have other axes, and over them all the share is 33%. Rashba's pattern makes up 0% of the spins' squared length, with the same weights.", "The remaining notes are on the crystal's structure and ground state.", "Learned potentials relaxed some other structures of this formula and put them higher, and DFT didn't calculate them, so one may still be lower."]}, "run_times": {"this_property": ["r²SCAN+SOC single point with band energies (3 atoms, 6×6×6 k-mesh, with a search for the band edges over many further k-points): 11 s on 4 vCPUs (AMD EPYC)."]}}